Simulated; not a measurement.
{"material": "amorphous Ge₅₀Se₃₁Te₁₉", "family": "selector and phase-change alloys", "design": {"base": "Ge", "second": "Se", "second_percent": 31, "third": "Te", "third_percent": 19, "fourth": null, "fourth_percent": 0}, "nominal_atomic_percent": {"Ge": 50.0, "Se": 31.0, "Te": 19.0}, "method": "One cell of this glass, which learned potentials quenched from the melt and DFT then relaxed. One cell's values scatter about the glass's. The melts were cooled under a load, which was chosen to bring six trial glasses near their measured densities. So fast a quench leaves more disorder than a real glass has, and the composition may really crystallise or unmix. VASP then calculated the cells in r²SCAN+rVV10 at one k-point, without spin. A cell counts as relaxed if no force is over 0.15 eV/Å. A learned potential proposes how the ions follow a strain or a field, and directions in which it slides are pinned. That can leave one cell's modulus a fifth too high. The moduli are Voigt's averages, an upper bound. Neighbours are counted within 0.4 Å of the sum of their covalent radii but not across four-membered rings, and their means are over the atoms. The mean bond length averages each kind of bond's median. The formation energy is from the elements' crystals and molecules, whose runs had their own cutoff and k-meshes, with no correction. The electrons' responses are plain r²SCAN's. The spectrum is of independent electrons on a finer mesh, with the empty bands raised by HSE06's shift. Tauc's line is fitted where α is 100,000 to 400,000 per cm. The index is at 1550 nm, from that spectrum alone. The index leaves out the defects' absorption, below the Tauc gap or under 0.25 eV in r²SCAN. A nearly gapless cell's index can be a fifth from the others'.", "check_against_measurements": {"summary": "Against measurements on chalcogenide films and glasses, this method's mean error, and its root-mean-square error in a change, were: density 3% low and 4% (32 cases, and 1 with no value); Young's modulus 14% low and 20% (32 cases); index 7% high and 11% (18 cases); dielectric constant κ 4% high and 24% (8 cases, and 2 with no value); Tauc gap 22% low and 29% (27 cases). Over amorphous materials of all sorts, they were 1% high and 2% for 50 bond lengths, and 1% high and 13% for 53 coordination numbers. Between like materials the Tauc gap did no better than predicting no change. There were too few cases to judge dielectric constant κ. No formation energy or thermal conductivity was compared.", "properties": {"density": {"bar": "met", "least_change_taken_as_resolved": "10%"}, "Young's modulus": {"bar": "missed, with an error in a change of 20%, against a bar of 13% and 44% for predicting no change", "least_change_taken_as_resolved": "22%"}, "refractive index": {"bar": "missed, with an error in a change of 11%, against a bar of 3.5% and 22% for predicting no change", "least_change_taken_as_resolved": "13%"}, "mean bond length": {"bar": "missed, with an error in a change of 2.7% among films, against a bar of 2% and 22% for predicting no change", "least_change_taken_as_resolved": "4%"}, "mean coordination number": {"bar": "missed, with an error in a change of 13% (15% among films), against a bar of 10% and 69% for predicting no change", "least_change_taken_as_resolved": "17%"}}, "failed": {"Tauc gap, between like materials": "an error in a change of 29%, against a bar of 9% and 24% for predicting no change"}}, "atoms_in_the_cell": {"Ge": 50, "Se": 31, "Te": 19}, "density_g_per_cm3": 5.021, "youngs_modulus_gpa": 30.905, "mean_coordination": 3.0, "mean_bond_length_angstrom": 2.543, "formation_energy_ev_per_atom": -0.056, "bulk_modulus_gpa": 23.732, "shear_modulus_gpa": 12.044, "failures": [], "structure_from_the_learned_potential": {"cubic_cell_side_angstrom": 14.115, "positions_angstrom": {"Ge": [[2.973, 1.356, 4.679], [6.866, 4.122, 6.589], [0.069, 4.249, 11.427], [10.714, 9.05, 6.669], [7.695, 9.699, 3.965], [7.096, 3.558, 1.019], [1.0, 14.032, 9.024], [4.669, 0.472, 0.227], [13.329, 0.295, 3.224], [1.528, 3.368, 4.674], [7.491, 1.388, 10.136], [10.185, 6.089, 14.01], [0.668, 6.807, 5.973], [11.892, 11.967, 1.036], [12.826, 5.55, 3.067], [13.71, 2.902, 6.14], [6.523, 1.77, 5.987], [9.543, 8.183, 4.638], [0.233, 8.467, 7.964], [0.049, 0.993, 13.432], [10.529, 8.28, 9.011], [2.359, 8.336, 10.257], [6.23, 8.162, 2.728], [3.035, 2.311, 11.371], [12.179, 2.679, 0.642], [1.093, 10.813, 13.229], [1.438, 11.921, 5.832], [9.091, 4.977, 1.905], [6.798, 11.204, 12.457], [13.446, 7.993, 11.955], [8.308, 7.433, 9.935], [3.471, 11.407, 12.402], [8.306, 0.887, 12.43], [9.167, 4.523, 12.355], [9.159, 11.617, 8.781], [1.657, 12.017, 1.838], [7.172, 3.666, 9.046], [9.079, 0.026, 8.738], [2.476, 6.24, 2.882], [8.278, 9.567, 13.785], [4.974, 13.212, 7.686], [8.528, 5.99, 4.151], [4.524, 1.212, 2.672], [5.161, 6.209, 7.454], [11.505, 0.565, 8.23], [6.273, 9.341, 7.573], [0.318, 2.246, 8.416], [2.269, 7.325, 14.098], [9.94, 10.42, 1.332], [3.566, 9.705, 4.818]], "Se": [[1.433, 3.191, 13.218], [7.572, 7.363, 7.402], [3.203, 12.07, 3.972], [10.862, 3.475, 2.651], [0.637, 7.708, 3.708], [3.949, 8.747, 2.543], [12.968, 9.423, 6.142], [0.669, 3.999, 2.547], [1.015, 0.201, 5.443], [9.096, 4.304, 5.706], [4.124, 8.633, 8.107], [2.637, 5.276, 5.601], [12.647, 7.142, 9.321], [13.151, 12.153, 13.135], [6.944, 10.8, 9.308], [6.162, 6.273, 4.177], [10.778, 10.43, 10.094], [0.373, 8.876, 0.342], [1.326, 0.399, 1.453], [6.613, 0.814, 3.809], [4.206, 1.451, 6.802], [6.857, 4.126, 12.81], [1.394, 6.415, 11.824], [12.394, 2.329, 9.615], [0.561, 10.025, 10.893], [1.68, 0.149, 11.338], [8.018, 14.065, 6.591], [6.041, 10.576, 5.488], [1.85, 3.698, 9.452], [9.688, 11.213, 6.497], [2.606, 12.39, 8.171]], "Te": [[9.43, 4.929, 9.747], [10.944, 0.16, 1.642], [11.079, 8.399, 2.564], [11.631, 1.375, 5.696], [5.266, 0.08, 10.218], [12.582, 5.27, 5.977], [7.37, 0.899, 0.764], [7.021, 7.352, 0.441], [5.003, 11.892, 0.517], [4.003, 8.751, 12.472], [8.582, 11.897, 2.964], [12.678, 5.428, 13.976], [13.004, 12.6, 8.739], [13.374, 11.646, 3.22], [10.539, 2.291, 12.546], [10.187, 8.26, 12.513], [5.252, 5.136, 9.964], [9.151, 12.563, 12.392], [4.6, 3.736, 1.849]]}}, "structure_relaxed_by_dft": {"cubic_cell_side_angstrom": 14.116, "positions_angstrom": {"Ge": [[2.911, 1.288, 4.723], [6.867, 4.133, 7.014], [13.995, 4.334, 11.706], [10.649, 9.024, 6.546], [7.68, 9.597, 3.906], [6.971, 3.324, 1.155], [1.027, 0.065, 9.052], [4.594, 0.307, 0.286], [13.297, 0.236, 3.074], [1.472, 3.317, 4.683], [7.54, 1.363, 10.278], [10.047, 6.371, 0.282], [0.777, 6.738, 5.861], [11.93, 11.858, 0.872], [12.98, 5.669, 3.03], [13.667, 2.934, 6.181], [6.427, 1.894, 6.115], [9.482, 8.03, 4.566], [0.248, 8.553, 7.732], [0.015, 1.04, 13.414], [10.539, 8.323, 8.917], [2.598, 8.17, 10.026], [6.252, 8.011, 2.678], [3.014, 2.454, 11.445], [12.305, 2.821, 0.774], [1.134, 10.852, 12.901], [1.434, 11.873, 6.009], [9.088, 4.652, 1.989], [6.839, 11.227, 12.368], [13.477, 8.087, 11.635], [8.42, 7.537, 10.109], [3.677, 11.316, 12.322], [8.439, 0.851, 12.529], [9.132, 4.626, 12.671], [9.228, 11.671, 8.635], [1.72, 11.909, 1.859], [7.265, 3.714, 9.411], [9.101, 0.05, 8.773], [2.605, 6.348, 2.481], [8.263, 9.494, 13.615], [4.994, 13.202, 7.806], [8.503, 5.756, 4.19], [4.472, 1.136, 2.743], [5.19, 6.075, 7.473], [11.508, 0.644, 8.303], [6.166, 9.437, 7.624], [0.348, 2.382, 8.469], [2.09, 7.377, 14.05], [9.877, 10.382, 1.19], [3.576, 9.519, 4.795]], "Se": [[1.395, 3.211, 13.343], [7.391, 7.438, 7.435], [3.169, 11.93, 4.126], [10.894, 3.241, 2.788], [0.7, 7.642, 3.546], [3.99, 8.717, 2.393], [12.898, 9.465, 5.994], [0.658, 3.953, 2.545], [0.969, 0.11, 5.469], [9.065, 4.523, 6.172], [3.889, 9.503, 8.097], [2.62, 5.117, 5.725], [12.72, 7.188, 9.155], [13.126, 12.107, 12.898], [7.021, 10.92, 9.269], [6.108, 6.129, 4.149], [10.883, 10.516, 9.883], [0.368, 9.057, 0.208], [1.343, 0.321, 1.421], [6.629, 1.198, 3.867], [4.138, 1.426, 6.877], [6.842, 3.895, 12.887], [1.356, 6.383, 11.855], [12.422, 2.36, 9.71], [0.794, 9.957, 10.572], [1.744, 0.216, 11.378], [8.018, 0.134, 6.606], [5.994, 10.492, 5.414], [1.851, 3.813, 9.547], [9.6, 11.189, 6.334], [2.613, 12.472, 8.335]], "Te": [[9.52, 5.022, 10.006], [10.99, 0.042, 1.491], [11.083, 8.455, 2.545], [11.58, 1.413, 5.779], [5.197, 0.265, 10.305], [12.602, 5.317, 5.9], [7.294, 0.648, 0.742], [7.047, 7.25, 0.352], [5.106, 11.709, 0.494], [3.993, 8.621, 12.436], [8.521, 11.818, 2.882], [12.625, 5.446, 14.056], [13.058, 12.687, 8.751], [13.371, 11.563, 3.097], [10.57, 2.361, 12.701], [10.243, 8.298, 12.364], [5.297, 5.249, 10.097], [9.282, 12.53, 12.311], [4.345, 3.535, 1.645]]}}, "run_times": ["melt and quench on a learned NEP in LAMMPS, and an anneal on PET-MAD-S 1.6, 6 runs (100 atoms): 806 to 1,210 s each on 4 vCPUs (AMD EPYC, Intel Xeon).", "r²SCAN+rVV10 relaxation in VASP, 6 runs (100 atoms): 446 to 2,370 s each on 16 vCPUs (AMD EPYC, Intel Xeon).", "r²SCAN response to a field in VASP, 3 runs (100 atoms): 1,545 to 2,605 s each on 16 vCPUs (AMD EPYC).", "r²SCAN+rVV10 force constants in VASP, 3 runs (100 atoms): 619 to 684 s each on 16 vCPUs (AMD EPYC, Intel Xeon).", "r²SCAN+rVV10 elastic constants in VASP, 6 runs (100 atoms): 684 to 1,253 s each on 16 vCPUs (AMD EPYC, Intel Xeon).", "HSE06 levels in VASP, 4 runs (100 atoms): 108 to 188 s each on 16 vCPUs (AMD EPYC, Intel Xeon).", "r²SCAN optical spectrum in VASP, 4 runs (100 atoms): 283 to 573 s each on 16 vCPUs (AMD EPYC, Intel Xeon).", "r²SCAN response to a field in VASP, with no result: 106 s on 16 vCPUs (AMD EPYC)."]}